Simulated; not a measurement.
{"formula": "RbYTiS4", "space_group": "P2_1/m", "property": "band gap", "method": {"name": "HSE06, without phonons or spin–orbit coupling, but for the values that name the coupling", "program": "dft", "known_error": "In our tests on 150 semiconductors to which it gave 1 to 4 eV, HSE06 missed the measured gap by 0.3 eV on average, and was up to about 1 eV too narrow in ionic ones."}, "notes": ["HSE06's band edges were sought on its k-mesh, at points where the ground state's bands lie at or near their edges, and where its own levels pointed to a narrower gap. So a place that symmetry doesn't fix is usually taken from those bands, and is only rough.", "Coordinates of k are in the reciprocal axes of the conventional cell."], "values": {"band_gap_eV": 3.04, "gap_type": "indirect, but nearly direct", "valence_top_at": "zone-boundary point k = (0.5, 0, 0)", "conduction_bottom_at": "near k = (0.33, 0, 0)", "least_direct_gap_eV": 3.06, "least_direct_gap_at": "near k = (0.33, 0, 0)", "band_gap_with_spin_orbit_eV": 3.04}, "structure": {"cell": {"a": 6.561, "b": 6.679, "c": 8.972, "beta": 108.9}, "sites": [["Rb", "2e", 0.2382, 0.25, 0.4414], ["Y", "2e", 0.2832, 0.25, 0.9522], ["Ti", "2e", 0.7295, 0.25, 0.8299], ["S", "2e", 0.934, 0.25, 0.6738], ["S", "2e", 0.9462, 0.25, 0.0765], ["S", "4f", 0.4906, 0.5052, 0.7969]], "relaxed_in": "r²SCAN+rVV10", "starting_structure": "a calculated one from the Alexandria database"}, "ground_state": {"method": "r²SCAN+rVV10", "program": "dft", "energy_above_hull_meV_per_atom": 40, "band_gap_eV": 2.38, "magnetic_order": "none"}, "notes_on_the_results": {"notes": ["At their nearest, the two edges' k-points lie 0.17 Å⁻¹ apart.", "Spin–orbit coupling doesn't change the gap in r²SCAN on this structure, and so is taken not to change HSE06's."]}, "run_times": {"this_property": ["HSE06 single point with band energies (14 atoms, 24 k-points, bands at 6 k-points): 19 s on 16 vCPUs (Intel Xeon).", "r²SCAN single point, 2 runs (14 atoms): 10 s (24 k-points) and 21 s (96 k-points) on 4 vCPUs (Intel Xeon).", "r²SCAN single point with band energies (14 atoms, 24 k-points, bands at 87 k-points): 7 s on 16 vCPUs (Intel Xeon).", "r²SCAN single point with band energies (14 atoms, 24 k-points, bands at 34 k-points): 15 s on 4 vCPUs (Intel Xeon).", "r²SCAN+SOC single point with band energies (14 atoms, 24 k-points, with a search for the band edges over many further k-points): 15 s on 16 vCPUs (Intel Xeon).", "Together these used 14 vCPU-minutes.", "Of these, the runs added for a study of the band edges with spin–orbit coupling (methods run: r²SCAN, r²SCAN+SOC) used 8.9 vCPU-minutes.", "A calculation may also rest on runs that weren't added for it."]}}